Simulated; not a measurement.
{"formula": "PdPtZn", "space_group": "Cm", "property": "Bader charges", "method": {"name": "r²SCAN, with Bader's analysis of the density", "program": "our DFT code", "known_error": "In our tests on over 100 crystals, our DFT code's and VASP's mean charges of an element differed by 0.01 e in the median, and by about 0.3 e at most, in perchlorates, where our DFT code's match a calculation with all the electrons."}, "notes": ["Sites are numbered by element in the order of the structure's list, and are given only where an element's atoms differ by 0.05 e or more.", "A Bader charge is not an oxidation state: in a salt it's usually smaller, and in an alloy it also counts how the atoms share the space.", "Our own script averages the atoms' charges, and gives any maximum of the density on a bond between two like atoms of a non-metal or metalloid to those atoms.", "Electrons between the atoms, as in an electride, count as an atom's unless the density has a maximum there.", "The values leave out spin–orbit coupling."], "caution": "The crystal's structure or ground state is in some doubt; see the notes after the results.", "values": {"mean_charges_e": {"Pd": -0.16, "Pt": -0.47, "Zn": 0.63}, "charges_of_unlike_sites_e": {"Pd1": -0.07, "Pd2": -0.24, "Pt1": -0.55, "Pt2": -0.39}, "mean_basin_volumes_Å3": {"Pd": 15.2, "Pt": 17.6, "Zn": 10.4}}, "structure": {"cell": {"a": 13.374, "b": 2.812, "c": 4.606, "beta": 90.15}, "sites": [["Pd", "2a", 0, 0, 0], ["Pd", "2a", 0.1765, 0, 0.6631], ["Pt", "2a", 0.3201, 0, 0.1564], ["Pt", "2a", 0.4993, 0, 0.4998], ["Zn", "2a", 0.6581, 0, 0.1571], ["Zn", "2a", 0.8399, 0, 0.654]], "relaxed_in": "r²SCAN", "starting_structure": "a calculated one from the Alexandria database"}, "ground_state": {"method": "r²SCAN", "program": "our DFT code", "energy_above_hull_meV_per_atom": 16, "magnetic_order": "none"}, "notes_on_the_results": {"notes": ["The remaining notes are on the crystal's structure and ground state.", "Another structure of this formula, one from OQMD in space group Pm, lies 9 meV per atom below the crystal."]}, "run_times": {"this_property": ["Our DFT code, r²SCAN single point with Bader charges (6 atoms, 972 k-points): 88 s on 4 vCPUs (Intel Xeon)."]}}